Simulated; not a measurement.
{"formula": "YScRh2", "space_group": "P4/mmm", "property": "optical response and colour of a metal", "method": {"name": "r²SCAN", "program": "dft", "known_error": "In our tests on 21 metals, its reflectance near 633 nm missed the measured one by 4 percentage points in the median, but by 19 to 28 in copper, TiN and AuAl₂, and in an earlier test by 38 in VN."}, "notes": ["The spectrum is that of independent particles, without local fields or spin–orbit coupling. The free electrons' damping isn't calculated, but taken as 0.1 eV. The transitions between bands are smeared by 0.1 eV, and their lifetimes, which would smooth peaks and dips, are left out.", "A reflectance is a flat surface's at normal incidence, and the colour is that of its mirror reflection in daylight. They and ε are means over polarisations. The film is free-standing and has that mean ε, and the sunlight is AM1.5G. The sphere is far smaller than the wavelength, and a value for a range is a mean over photon energy. The dip is the lowest clear local minimum from 390 to 750 nm, and its place is only rough.", "The lowest plasmon is taken as the first energy at which ε₁ rises through zero with an ε₂ under 2, or under 5 if that zero is sharp. The strongest peak of energy loss can lie far higher. Over 8 eV ε₁ often grazes zero, so the plasmon can be many eV wide, and another zero could have counted. Its energy hasn't been tested against measurement."], "structure": {"cell": {"a": 4.682, "c": 3.33}, "sites": [["Y", "1a", 0, 0, 0], ["Sc", "1c", 0.5, 0.5, 0], ["Rh", "2e", 0, 0.5, 0.5]], "relaxed_in": "r²SCAN", "starting_structure": "a calculated one from the Alexandria database"}, "values": {"unscreened_plasma_energy_of_free_electrons_eV": 4.67, "polarisation_of_plasmon_and_onset": "none, as they are those of the mean ε", "lowest_plasmon_eV": 11.42, "interband_onset_eV": null, "reflectance_percent": {"450 nm": 28, "550 nm": 43, "633 nm": 54, "650 nm": 57}, "permittivity_at_633_nm": {"ε1": -4.7, "ε2": 9.6}, "dip_in_reflectance": {"wavelength_nm": 450, "reflectance_percent": 28}, "interband_ε2": {"0.5 eV": 82, "0.75 eV": 44, "1 eV": 34, "1.25 eV": 20, "1.5 eV": 15, "2 eV": 9.1, "3 eV": 7.4, "5 eV": 11}, "plasmonic_quality_−ε1/ε2_at_633_nm": 0.49, "colour_CIELAB": {"L*": 72, "a*": 6, "b*": 19, "C*": 20}, "sunlight_absorbed_by_an_opaque_piece_percent": 41, "daylight_through_a_10_nm_film_percent": 47, "width_of_hyperbolic_range_eV": 0.0, "absorption_of_a_small_sphere_in_water_um2_per_um3": {"400 to 700 nm": 23, "700 to 1350 nm": 6.1}, "mean_interband_ε2_from_800_to_2500_nm": 35}, "ground_state": {"method": "r²SCAN", "program": "dft", "energy_above_hull_meV_per_atom": 45, "magnetic_order": "none"}, "notes_on_the_results": {"notes": ["The free electrons' plasma energy is 4.67 eV (4.7 across c and 4.6 along c). The mean ε₁ first rises through zero at 2.39 eV, but with an ε₂ of 7.0 that is too damped to count as a plasmon. The lowest zero that is sharp, or has little loss, is the plasmon at 11.42 eV.", "Up to 8 eV, the mean ε₂ of the transitions between bands has a local peak of 16 at 4.1 eV. It is already over 1 at 0.3 eV, the lowest energy that is looked at, so no onset is given. A clear window, in which it stays under 1 just above the plasmon, is looked for only where the plasmon lies under 5 eV.", "At 633 nm, depending on the polarisation, it reflects 55% across c and 53% along c, a contrast of 2 points.", "Between 0.5 and 5 eV, a small sphere of it in water absorbs with its most prominent peak at 2.28 eV, where its cross-section for each volume is 31 μm² per μm³ and ε is −1.2 + 7.2i for the polarisation that absorbs most. By 5 eV that cross-section has risen further, to 49. The sphere's plasmon needs ε₁ near −3.5 and a small ε₂.", "From 4.32 eV to 4.91 eV, ε₁ is negative for one polarisation and positive for another, and that is the widest of several such stretches. But to count as hyperbolic it has to be larger in size than ε₂ in both, and no such range is 0.05 eV wide. Within that stretch it comes nearest at 4.48 eV, where ε is −2.9 + 15i across c and 1.1 + 12i along c."]}, "run_times": {"this_property": ["r²SCAN single point with independent-particle optics (4 atoms, 784 k-points, 392-point k-mesh for the optics, 73 bands, k·p interpolation between the k-points): 48 s on 4 vCPUs (Intel Xeon)."]}}